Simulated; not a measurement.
{"formula": "Ir7Si", "space_group": "Fm-3m", "property": "Bader charges", "method": {"name": "r²SCAN, with Bader's analysis of the density", "program": "our DFT code", "known_error": "In our tests on over 100 crystals, our DFT code's and VASP's mean charges of an element differed by 0.01 e in the median, and by about 0.3 e at most, in perchlorates, where our DFT code's match a calculation with all the electrons."}, "notes": ["Sites are numbered by element in the order of the structure's list, and are given only where an element's atoms differ by 0.05 e or more.", "A Bader charge is not an oxidation state: in a salt it's usually smaller, and in an alloy it also counts how the atoms share the space.", "Our own script averages the atoms' charges, and gives any maximum of the density on a bond between two like atoms of a non-metal or metalloid to those atoms.", "Electrons between the atoms, as in an electride, count as an atom's unless the density has a maximum there.", "The values leave out spin–orbit coupling."], "values": {"mean_charges_e": {"Ir": -0.15, "Si": 1.05}, "charges_of_unlike_sites_e": {"Ir1": -0.02, "Ir2": -0.17}, "mean_basin_volumes_Å3": {"Ir": 14.6, "Si": 9.7}}, "structure": {"cell": {"a": 7.65}, "sites": [["Ir", "4a", 0, 0, 0], ["Ir", "24d", 0, 0.25, 0.25], ["Si", "4b", 0.5, 0.5, 0.5]], "relaxed_in": "r²SCAN", "starting_structure": "a calculated one from the Alexandria database"}, "ground_state": {"method": "r²SCAN", "program": "our DFT code", "energy_above_hull_meV_per_atom": 109, "magnetic_order": "none"}, "run_times": {"this_property": ["Our DFT code, r²SCAN single point with Bader charges (8 atoms, 9×9×9 k-mesh): 15 s on 4 vCPUs (AMD EPYC)."]}}